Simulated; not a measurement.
{"formula": "Gd2NiO4", "space_group": "I4/mmm", "property": "band gap and magnetic moments under pressure", "method": {"name": "r²SCAN+U (U = 2.4 eV on Ni), from cells of slightly less and more volume with the shape and atoms relaxed, at 0 K", "program": "dft", "known_error": "In our tests of r²SCAN on nine mostly stiff crystals without moments, the gap's dE/d ln V was on average 1.0 eV from the measured one and its dE/dP 7 meV per GPa, though a soft crystal's error per GPa can be many times that, and those tests say nothing of a magnet's slopes."}, "notes": ["The remaining notes are on the crystal's structure and ground state.", "In our tests on oxides, the gap in r²SCAN with a U missed measured ones by 0.5 eV on average, and was about as often too wide as too narrow.", "r²SCAN+U can choose the wrong magnetic order, or give one to a crystal that really has none."], "caution": "Some of these results are doubtful; see the notes after them.", "structure": {"cell": {"a": 3.799, "c": 11.915}, "sites": [["Gd", "4e", 0, 0, 0.3645], ["Ni", "2a", 0, 0, 0], ["O", "4c", 0, 0.5, 0], ["O", "4e", 0, 0, 0.1804]], "relaxed_in": "r²SCAN+U (U = 2.4 eV on Ni)", "starting_structure": "a calculated one from the Alexandria database"}, "values": {"gap_slope_with_pressure_meV_per_GPa": -34.2, "gap_slope_with_log_volume_eV": 5.87, "least_direct_gap_slope_with_log_volume_eV": 2.11, "log_moment_slope_with_log_volume": 0.03, "hydrostatic_bulk_modulus_GPa": 172}, "ground_state": {"method": "r²SCAN+U", "program": "dft", "energy_above_hull_meV_per_atom": 144, "band_gap_eV": 1.78, "magnetic_order": "antiferromagnetic"}, "notes_on_the_results": {"notes": ["With 2% less and more volume (steps of 0.02 in ln V), and the shape and atoms relaxed, in the same magnetic order, the pressure changes by +3.59 and −3.28 GPa, which is a bulk modulus of 172 GPa. Each 1% of volume changes a by 0.37% and c by 0.25%.", "The r²SCAN+U gap changes by −121 meV when squeezed and by +114 meV when stretched, so dE/d ln V is 5.87 eV and dE/dP is −34.2 meV per GPa.", "The least direct gap changes by −44 meV when squeezed and by +40 meV when stretched, so its dE/d ln V is 2.11 eV and its dE/dP is −12.3 meV per GPa.", "The integral of the spin density's size, which is 2.28 μB per atom, changes by −0.06% when squeezed and by +0.06% when stretched, so d ln m/d ln V is 0.03.", "Its elastic constants didn't settle whether the structure is mechanically stable, and these results are for it with its symmetry kept.", "The remaining notes are on the crystal's structure and ground state.", "Another structure of this formula, one built by analogy in space group Cmce, lies 51 meV per atom below the crystal."]}, "run_times": {"this_property": ["r²SCAN+U relaxation in a fixed cell, 6 runs (14 atoms, 300 k-points, spin-polarised): from 11 s (3 steps) to 27 s (4 steps) on 16 vCPUs (AMD EPYC), summing to 1.9 min.", "r²SCAN+U single point with band energies, 3 runs (14 atoms, 300 k-points, bands at 48 k-points, spin-polarised): 12 to 17 s each on 16 vCPUs (AMD EPYC), summing to 43 s.", "Together these used 42 vCPU-minutes."]}}